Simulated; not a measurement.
{"series": "Ions by the loss of X from Hf(O)X2, in the gas", "what_changes": "the ligand X", "about": "These values are gathered from the members' own records, and the series may have further members that aren't given here. A pair of members is compared in the methods that have both. The methods disagree on it if two put it in opposite orders, each by more than any stated margin, and it's otherwise too close to tell if one is within that margin. Signs are counted likewise. A percentage is null where the mean size is within the margin. Agreement between methods doesn't show that they're right.", "quantities": [{"quantity": "the threshold at 0 K of dissociative attachment, with the electron on what is lost, in eV", "methods_and_checks": ["A threshold is the least energy that an electron has to bring for the parts at rest, with no barrier or resonance calculated, and a negative one means that the step gives out energy. Single points in PySCF, in a triple-zeta basis with diffuse functions (quadruple zeta for CCSD(T)), on ωB97X-D3(BJ) structures, with a shared spin–orbit shift and, unless the value is vertical, zero-point energy. A member may never have been made. Each ion has the lowest form that any start reached. Other isomers weren't searched for, and may lie lower. Thresholds of attachment aren't checked against measurements."], "members": [{"member": "e⁻ + Hf(O)H2 → Hf(O)H + H⁻ (X = H)", "ωB97M-V": 2.31, "PBE0-D3(BJ)": 2.28, "r²SCAN-D4": 2.23, "B2GP-PLYP-D3(BJ)": 2.41, "CCSD(T)": 2.3}, {"member": "e⁻ + HfOF2 → HfOF + F⁻ (X = F)", "ωB97M-V": 3.05, "PBE0-D3(BJ)": 2.93, "r²SCAN-D4": 3.02, "B2GP-PLYP-D3(BJ)": 2.92, "CCSD(T)": 3.0}, {"member": "e⁻ + HfOCl2 → HfOCl + Cl⁻ (X = Cl)", "ωB97M-V": 1.45, "PBE0-D3(BJ)": 1.36, "r²SCAN-D4": 1.39, "B2GP-PLYP-D3(BJ)": 1.43, "CCSD(T)": 1.43}, {"member": "e⁻ + HfOBr2 → HfOBr + Br⁻ (X = Br)", "ωB97M-V": 1.1, "PBE0-D3(BJ)": 1.01, "r²SCAN-D4": 1.03, "B2GP-PLYP-D3(BJ)": 1.11, "CCSD(T)": 1.06}, {"member": "e⁻ + HfOI2 → HfOI + I⁻ (X = I)", "ωB97M-V": 0.65, "PBE0-D3(BJ)": 0.59, "r²SCAN-D4": 0.59, "B2GP-PLYP-D3(BJ)": 0.75, "CCSD(T)": 0.63}, {"member": "e⁻ + HfO(OH)2 → HfO(OH) + OH⁻ (X = OH, hydroxo)", "ωB97M-V": 3.52, "PBE0-D3(BJ)": 3.39, "r²SCAN-D4": 3.42, "B2GP-PLYP-D3(BJ)": 3.39, "CCSD(T)": 3.4}], "agreement": {"margin": 0.05, "all methods": {"on_each_member's_sign": {"agree": 6, "disagree": 0}, "on_each_pair's_order": {"agree": 15, "disagree": 0}}, "PBE0-D3(BJ) against ωB97M-V": {"on_each_member's_sign": {"agree": 6, "disagree": 0}, "on_each_pair's_order": {"agree": 15, "disagree": 0}, "mean_difference": -0.0867, "mean_absolute_difference_as_percent_of_the_mean_size": 4.3, "mean_absolute_difference_in_changes_between_members_as_percent_of_their_mean_size": 3.2}, "r²SCAN-D4 against ωB97M-V": {"on_each_member's_sign": {"agree": 6, "disagree": 0}, "on_each_pair's_order": {"agree": 15, "disagree": 0}, "mean_difference": -0.0667, "mean_absolute_difference_as_percent_of_the_mean_size": 3.3, "mean_absolute_difference_in_changes_between_members_as_percent_of_their_mean_size": 2.0}, "B2GP-PLYP-D3(BJ) against ωB97M-V": {"on_each_member's_sign": {"agree": 6, "disagree": 0}, "on_each_pair's_order": {"agree": 15, "disagree": 0}, "mean_difference": -0.0117, "mean_absolute_difference_as_percent_of_the_mean_size": 4.1, "mean_absolute_difference_in_changes_between_members_as_percent_of_their_mean_size": 8.9}, "CCSD(T) against ωB97M-V": {"on_each_member's_sign": {"agree": 6, "disagree": 0}, "on_each_pair's_order": {"agree": 15, "disagree": 0}, "mean_difference": -0.0433, "mean_absolute_difference_as_percent_of_the_mean_size": 2.2, "mean_absolute_difference_in_changes_between_members_as_percent_of_their_mean_size": 3.1}}}, {"quantity": "the threshold at 0 K of dissociative ionisation, in eV", "methods_and_checks": ["A threshold is the least energy that an electron has to bring for the parts at rest, with no barrier or resonance calculated, and a negative one means that the step gives out energy. Single points in PySCF, in a triple-zeta basis with diffuse functions (quadruple zeta for CCSD(T)), on ωB97X-D3(BJ) structures, with a shared spin–orbit shift and, unless the value is vertical, zero-point energy. A member may never have been made. Each ion has the lowest form that any start reached. Other isomers weren't searched for, and may lie lower. The check that follows covers only the members that are marked as within it. On 16 measured thresholds of dissociative ionisation (of halomethanes, three hydrides and three carbonyls), ωB97M-V is off by a mean of 0.25 eV (2.1%), which passes the limit of 3% that was set beforehand, as do its trends."], "members": [{"member": "e⁻ + Hf(O)H2 → Hf(O)H⁺ (rearranged) + H + 2 e⁻ (X = H)", "note": "Hf(O)H⁺ has 1 new O–H contact at a bonding distance (0.96 Å). So this value isn't comparable with an intact ion's."}, {"member": "e⁻ + HfOF2 → HfOF⁺ + F + 2 e⁻ (X = F)", "ωB97M-V": 14.13, "PBE0-D3(BJ)": 14.0, "r²SCAN-D4": 14.14, "B2GP-PLYP-D3(BJ)": 14.07, "CCSD(T)": 14.08}, {"member": "e⁻ + HfOCl2 → HfOCl⁺ + Cl + 2 e⁻ (X = Cl)", "ωB97M-V": 12.67, "PBE0-D3(BJ)": 12.58, "r²SCAN-D4": 12.67, "B2GP-PLYP-D3(BJ)": 12.6, "CCSD(T)": 12.58}, {"member": "e⁻ + HfOBr2 → HfOBr⁺ + Br + 2 e⁻ (X = Br)", "ωB97M-V": 11.89, "PBE0-D3(BJ)": 11.89, "r²SCAN-D4": 11.98, "B2GP-PLYP-D3(BJ)": 11.91, "CCSD(T)": 11.89}, {"member": "e⁻ + HfOI2 → HfOI⁺ + I + 2 e⁻ (X = I)", "ωB97M-V": 11.04, "PBE0-D3(BJ)": 11.04, "r²SCAN-D4": 11.08, "B2GP-PLYP-D3(BJ)": 11.09, "CCSD(T)": 11.0}, {"member": "e⁻ + HfO(OH)2 → HfO(OH)⁺ + OH + 2 e⁻ (X = OH, hydroxo)", "ωB97M-V": 12.45, "PBE0-D3(BJ)": 12.27, "r²SCAN-D4": 12.34, "B2GP-PLYP-D3(BJ)": 12.39, "CCSD(T)": 12.41}]}, {"quantity": "the threshold at 0 K of dissociative attachment, with the electron on what remains, in eV", "methods_and_checks": ["A threshold is the least energy that an electron has to bring for the parts at rest, with no barrier or resonance calculated, and a negative one means that the step gives out energy. Single points in PySCF, in a triple-zeta basis with diffuse functions (quadruple zeta for CCSD(T)), on ωB97X-D3(BJ) structures, with a shared spin–orbit shift and, unless the value is vertical, zero-point energy. A member may never have been made. Each ion has the lowest form that any start reached. Other isomers weren't searched for, and may lie lower. Thresholds of attachment aren't checked against measurements."], "members": [{"member": "e⁻ + Hf(O)H2 → Hf(O)H⁻ + H (X = H)", "ωB97M-V": 1.58, "PBE0-D3(BJ)": 1.53, "r²SCAN-D4": 1.68, "B2GP-PLYP-D3(BJ)": 1.49, "CCSD(T)": 1.33}, {"member": "e⁻ + HfOF2 → HfOF⁻ + F (X = F)", "ωB97M-V": 4.47, "PBE0-D3(BJ)": 4.43, "r²SCAN-D4": 4.72, "B2GP-PLYP-D3(BJ)": 4.46, "CCSD(T)": 4.31}, {"member": "e⁻ + HfOCl2 → HfOCl⁻ + Cl (X = Cl)", "ωB97M-V": 3.04, "PBE0-D3(BJ)": 3.09, "r²SCAN-D4": 3.33, "B2GP-PLYP-D3(BJ)": 3.03, "CCSD(T)": 2.82}, {"member": "e⁻ + HfOBr2 → HfOBr⁻ + Br (X = Br)", "ωB97M-V": 2.29, "PBE0-D3(BJ)": 2.45, "r²SCAN-D4": 2.69, "B2GP-PLYP-D3(BJ)": 2.41, "CCSD(T)": 2.16}, {"member": "e⁻ + HfOI2 → HfOI⁻ + I (X = I)", "ωB97M-V": 1.5, "PBE0-D3(BJ)": 1.71, "r²SCAN-D4": 1.89, "B2GP-PLYP-D3(BJ)": 1.71, "CCSD(T)": 1.37}, {"member": "e⁻ + HfO(OH)2 → HfO(OH)⁻ + OH (X = OH, hydroxo)", "ωB97M-V": 3.63, "PBE0-D3(BJ)": 3.55, "r²SCAN-D4": 3.74, "B2GP-PLYP-D3(BJ)": 3.61, "CCSD(T)": 3.43}], "agreement": {"margin": 0.05, "all methods": {"on_each_member's_sign": {"agree": 6, "disagree": 0}, "on_each_pair's_order": {"agree": 14, "disagree": 1}}, "PBE0-D3(BJ) against ωB97M-V": {"on_each_member's_sign": {"agree": 6, "disagree": 0}, "on_each_pair's_order": {"agree": 14, "disagree": 1}, "mean_difference": 0.0417, "mean_absolute_difference_as_percent_of_the_mean_size": 3.6, "mean_absolute_difference_in_changes_between_members_as_percent_of_their_mean_size": 10.0}, "r²SCAN-D4 against ωB97M-V": {"on_each_member's_sign": {"agree": 6, "disagree": 0}, "on_each_pair's_order": {"agree": 14, "disagree": 1}, "mean_difference": 0.257, "mean_absolute_difference_as_percent_of_the_mean_size": 9.3, "mean_absolute_difference_in_changes_between_members_as_percent_of_their_mean_size": 10.9}, "B2GP-PLYP-D3(BJ) against ωB97M-V": {"on_each_member's_sign": {"agree": 6, "disagree": 0}, "on_each_pair's_order": {"agree": 14, "disagree": 1}, "mean_difference": 0.0333, "mean_absolute_difference_as_percent_of_the_mean_size": 2.8, "mean_absolute_difference_in_changes_between_members_as_percent_of_their_mean_size": 8.8}, "CCSD(T) against ωB97M-V": {"on_each_member's_sign": {"agree": 6, "disagree": 0}, "on_each_pair's_order": {"agree": 14, "disagree": 0, "too_close_to_tell": 1}, "mean_difference": -0.182, "mean_absolute_difference_as_percent_of_the_mean_size": 6.6, "mean_absolute_difference_in_changes_between_members_as_percent_of_their_mean_size": 4.2}}}]}